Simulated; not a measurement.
{"formula": "Y3PdGe2", "space_group": "Pnma", "property": "relaxed structure and formation energy", "method": {"name": "r²SCAN", "program": "dft", "known_error": "On alloys and other crystals with few anions or none in our tests, it missed measured formation enthalpies by 0.05 eV per atom and volumes by 1.5% on average. Its competing phases and elements may have used any of our builds. Put on one zero, their energies agreed within 0.13 meV per atom in nine of ten, but about one magnetic run in fifty ended in another state."}, "notes": ["A learned potential took the relaxation's first steps, and DFT finished it. No distortion of lower symmetry was looked for, except any that an order of spins or orbitals brings, so the crystal may be unstable against one.", "In our tests the cohesive energies of 22 transition metals missed by 0.4 eV per atom on average, and a compound carries its elements' errors in proportion.", "The states at the Fermi level are averaged over about 0.1 eV.", "A label such as Y1 counts that element's sites, in the structure's order.", "The formation energy is relative to hcp Y (ferromagnetic in r²SCAN, unlike the real metal; the moments lower that metal by about 40 meV per Y atom), fcc Pd (ferromagnetic in r²SCAN, unlike the real metal; the moments lower that metal by about 10 meV per Pd atom) and diamond Ge.", "Our list of phases has no other structure of this formula, so none was compared."], "values": {"formation_energy_eV_per_atom": -0.992, "energy_above_hull_meV_per_atom": 16, "cohesive_energy_eV_per_atom": 5.03, "band_gap_eV": 0.0, "states_at_fermi_level_per_eV_per_atom": 0.37, "unenhanced_sommerfeld_coefficient_mJ_per_K2_per_mol_of_atoms": 0.87, "density_g_per_cm3": 6.14, "volume_Å3_per_atom": 23.38, "magnetic_order": "antiferromagnetic", "kind_of_order_is_decided_in_this_method": true, "net_moment_μB_per_formula_unit": 0.0, "dimensions_of_bonding": 3, "is_polar": false, "nearest_neighbours_Å": {"Pd–Ge": 2.61, "Y–Pd": 2.89}, "neighbours": {"Y1": "1 Pd at 2.90 Å, 5 Ge (2 at 2.98, 2 at 3.03 and 1 at 3.15 Å) and 7 Y at 3.80 to 3.93 Å", "Y2": "2 Pd at 2.89 Å, 5 Ge (4 at 2.96 to 3.13 and 1 at 3.61 Å) and 3 Y (1 at 3.41 and 2 at 3.68 Å)", "Y3": "3 Pd (1 at 3.00 and 2 at 3.01 Å), 5 Ge (2 at 3.02, 1 at 3.10 and 2 at 3.14 Å) and 6 Y at 3.41 to 3.81 Å", "Pd": "3 Ge (1 at 2.61 and 2 at 2.62 Å) and 6 Y at 2.89 to 3.01 Å", "Ge1": "1 Pd at 2.61 Å and 8 Y (7 at 2.98 to 3.15 and 1 at 3.61 Å)", "Ge2": "2 Pd at 2.62 Å (109° apart) and 7 Y at 2.96 to 3.13 Å"}, "lowest_mixture_of_other_formulas": [{"formula": "Y4Ge3", "space_group": "I-43d", "share_of_atoms": 0.583, "formation_energy_eV_per_atom": -1.013, "structure_is_by_analogy": true}, {"formula": "YPdGe", "space_group": "Pmmn", "share_of_atoms": 0.25, "formation_energy_eV_per_atom": -1.053, "structure_is_by_analogy": true}, {"formula": "YPd", "space_group": "Cmcm", "share_of_atoms": 0.167, "formation_energy_eV_per_atom": -0.921, "structure_is_from": "the Materials Project"}], "energy_above_that_mixture_meV_per_atom": 16}, "structure": {"cell": {"a": 11.564, "b": 4.277, "c": 11.343}, "sites": [["Y", "4c", 0.055, 0.25, 0.1277], ["Y", "4c", 0.2188, 0.25, 0.805], ["Y", "4c", 0.3769, 0.25, 0.0591], ["Pd", "4c", 0.1271, 0.25, 0.3724], ["Ge", "4c", 0.3137, 0.25, 0.502], ["Ge", "4c", 0.4898, 0.25, 0.8111]], "relaxed_in": "r²SCAN", "before_relaxation": {"source": "a calculated one from the Alexandria database", "space_group": "Pnma", "cell": {"a": 11.598, "b": 4.301, "c": 11.34}, "sites": [["Y", "4c", 0.053, 0.25, 0.1277], ["Y", "4c", 0.2174, 0.25, 0.8066], ["Y", "4c", 0.377, 0.25, 0.0613], ["Pd", "4c", 0.1286, 0.25, 0.3731], ["Ge", "4c", 0.3146, 0.25, 0.5049], ["Ge", "4c", 0.4898, 0.25, 0.8111]]}}, "notes_on_the_results": {"notes": ["The hull is built from a list of measured and predicted phases of these elements, in the same method. Most of those were relaxed by a learned potential and then loosely by DFT, which in a few left the potential's cell as it was. Unlike the crystal, the competing phases and elements weren't searched for opposed orders of spins that no one atom holds, which could lower some of them.", "The relaxed crystal is itself among the listed phases, one from Alexandria.", "Each spin is spread over several atoms or lies between them. The spin density's absolute value adds up to 0.75 μB per formula unit, and the moments within atomic spheres, without their signs, to 0.22. The state that counts as parallel spins has a net moment of 0.73 μB per formula unit. DFT often gives a metal weak moments that the real one lacks, so this one's may not be real."]}, "run_times": {"relaxation_and_ground_state": ["The learned potential PET-MAD, first guess at the structure, which DFT may not use (24 atoms): 13 s on 4 vCPUs (AMD EPYC).", "r²SCAN single point (24 atoms, 20 k-points, spin-polarised): 70 s on 4 vCPUs (Intel Xeon).", "r²SCAN single point, 13 runs: from 15 s (24 atoms, 90 k-points, light settings) to 92 s (24 atoms, 144 k-points, spin-polarised) on 16 vCPUs, summing to 11 min.", "r²SCAN relaxation, 2 runs (24 atoms, 84 k-points): 16 s (4 steps) and 2.6 min (spin-polarised, 6 steps) on 16 vCPUs.", "r²SCAN single point, 29 runs (spin-polarised): from 25 s (24 atoms, 32 k-points, light settings) to 10 min (24 atoms, 400 k-points) on 16 vCPUs (Intel Xeon), summing to 62 min.", "r²SCAN single point with band energies (24 atoms, 144 k-points, bands at 94 k-points, spin-polarised): 6.3 min on 16 vCPUs (Intel Xeon).", "Together these used 22 vCPU-hours."]}}